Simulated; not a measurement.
{"material": "amorphous Hf₉₅Al₅ oxide", "nominal_atomic_percent": {"Al": 1.68, "Hf": 31.93, "O": 66.39}, "how_its_cells_were_made": "The learned potential PET-MAD-S 1.6 cooled 6 melts of about 101 atoms (starting temperature 4300 to 4500 K) at 94 to 98 K/ps, with its pressure corrected to DFT's, to 45% of their starting temperature, and then to 300 K in a few ps. VASP, in r²SCAN+rVV10 without spin, then relaxed each glass's atoms and volume at 0 K. Springs kept the hot anions from pairing. So fast a quench leaves more disorder than a real glass has, and the composition may really crystallise or unmix.", "cell": "Number 4 of 6. One cell's values scatter about the glass's.", "atoms_in_the_cell": {"Al": 2, "Hf": 32, "O": 67}, "structure": {"method": "A learned potential's quench, last relaxed in r²SCAN+rVV10 by our DFT code.", "cubic_cell_side_angstrom": 10.806, "positions_angstrom": {"Al": [[0.62, 0.24, 7.01], [1.0, 6.06, 6.27]], "Hf": [[2.23, 4.68, 3.23], [4.93, 7.11, 1.91], [3.43, 3.93, 10.46], [3.92, 5.52, 6.1], [8.89, 4.35, 8.62], [9.93, 10.41, 2.78], [3.96, 9.48, 7.26], [7.15, 0.94, 7.97], [5.04, 9.75, 4.3], [10.28, 8.34, 8.77], [6.43, 3.24, 10.45], [1.34, 7.96, 3.92], [4.73, 0.13, 10.16], [2.25, 1.62, 1.8], [10.21, 3.09, 4.46], [4.54, 2.25, 5.15], [10.52, 1.05, 9.9], [0.95, 5.55, 9.3], [7.9, 7.85, 2.97], [4.56, 6.79, 9.52], [7.75, 1.02, 4.84], [2.12, 9.08, 0.09], [7.76, 6.86, 10.24], [1.47, 3.15, 7.2], [2.12, 0.33, 4.74], [9.52, 8.82, 5.66], [10.69, 6.92, 1.4], [7.02, 4.2, 2.61], [6.79, 3.91, 6.27], [6.95, 7.23, 6.7], [10.02, 3.31, 1.21], [7.88, 10.37, 0.09]], "O": [[0.83, 6.14, 2.96], [8.72, 8.0, 7.38], [8.7, 8.68, 10.09], [6.63, 6.15, 2.8], [5.87, 8.55, 2.93], [0.4, 9.73, 4.62], [3.04, 9.29, 4.03], [2.85, 3.62, 1.57], [9.62, 2.93, 9.96], [2.74, 2.09, 6.1], [6.44, 7.31, 8.69], [0.0, 7.26, 5.39], [5.87, 5.81, 5.73], [2.13, 10.18, 6.69], [5.53, 3.97, 1.26], [8.19, 9.52, 1.85], [8.67, 6.79, 1.31], [5.02, 4.77, 9.49], [5.95, 6.69, 0.28], [7.91, 5.36, 7.13], [0.73, 4.37, 5.38], [9.31, 1.43, 3.52], [0.74, 3.15, 2.86], [5.41, 10.69, 8.18], [9.57, 0.54, 0.91], [9.55, 6.25, 9.31], [1.07, 0.45, 2.85], [9.12, 4.16, 3.04], [6.67, 1.17, 10.13], [0.78, 2.06, 0.51], [6.05, 0.6, 3.88], [10.45, 9.69, 7.28], [7.3, 3.0, 8.26], [3.45, 6.16, 2.64], [8.15, 0.01, 6.52], [3.04, 0.06, 0.71], [1.94, 3.57, 9.22], [8.51, 9.94, 4.23], [0.73, 1.48, 8.2], [7.9, 3.02, 1.14], [5.58, 8.78, 5.97], [0.4, 1.44, 5.64], [10.0, 8.17, 3.03], [7.64, 4.85, 10.12], [3.76, 7.9, 0.38], [2.31, 5.07, 7.26], [4.81, 3.73, 6.7], [2.41, 6.59, 5.14], [0.08, 5.01, 0.52], [8.59, 2.91, 5.67], [3.6, 4.16, 4.56], [10.71, 4.4, 7.82], [4.17, 0.17, 5.67], [3.41, 9.55, 9.22], [3.35, 1.51, 3.54], [2.79, 5.85, 10.06], [1.29, 8.55, 1.86], [6.32, 3.35, 4.26], [0.73, 7.47, 10.39], [0.57, 9.94, 9.82], [4.03, 7.33, 7.56], [5.96, 9.72, 0.21], [8.79, 0.34, 9.11], [0.79, 7.0, 7.85], [6.3, 1.77, 6.25], [4.4, 2.19, 10.25], [8.0, 7.53, 4.96]]}}, "density": {"method": "The volume that VASP's r²SCAN+rVV10 gave after the learned potential's quench.", "known_error": "It was 4% from the measured density (root mean square) in 45 oxide glasses and dense films.", "g_per_cm3": 9.0}, "thermal_conductivity": {"method": "Calculated by the harmonic theory of Allen and Feldman, in r²SCAN+rVV10 without spin, by our plane-wave PAW DFT code. That relaxed the cell's atoms again at its volume, to 0.003 eV/Å, and found its force constants by perturbation theory, at 500 eV and Γ. They were interpolated to 4×4×4 wavevectors, with the long-ranged forces of the Born charges. A mode's diffusivity sums its couplings to the others by the heat flux, and we gave that sum's delta function a Gaussian's standard deviation of 1.1 meV, which is four spacings of the lower half of the modes. The modes have Bose–Einstein statistics, and the structure is frozen at every temperature. Anharmonicity, the long free paths of sound waves, any electrons' heat and a film's interfaces are left out.", "known_error": "It usually reads low, and it failed its check on films. For about 55 bulk oxide glasses at room temperature, it gave a median 0.8 of the measured value, and 0.65 to 1.1 for eight in ten. About a quarter of those were measured as diffusivities, which we multiplied by our own heat capacities. For 19 oxide and nitride films the median was 0.8 too, but that range was 0.5 to 1.6, and it predicted the changes between one laboratory's films no better than assuming none. In–Zn and In–Ga–Zn oxides read 0.45 to 0.75, and no oxide of Hf or Zr could be checked. Other temperatures are nearly unchecked, and the cold values can be much lower still, as Si₃N₄'s was at 100 K.", "at_300_k_w_per_m_k": 0.823, "along_x_y_and_z_at_300_k_w_per_m_k": [0.875, 0.771, 0.824], "by_temperature_w_per_m_k": {"100 K": 0.404, "150 K": 0.559, "200 K": 0.676, "250 K": 0.762, "300 K": 0.823, "400 K": 0.901, "500 K": 0.944, "600 K": 0.969}}, "dielectric_response": {"method": "Perturbation theory in r²SCAN+rVV10 by our DFT code, on a shifted 2×2×2 mesh, with the ions' part from the harmonic modes at Γ. One soft mode can dominate that part in a cell.", "known_error": "These weren't themselves checked against measurements. In 356 oxide cells both constants were a median 2% above those of a method in VASP, whose static constant erred by about 25% against measured oxides. That one was 1.6 to 1.8 times too high for five of nine films with much La or Zr, and only 0.4 to 0.6 of the four highest measured constants, those of Nb₂O₅, SrTa₂O₆, LaLuO₃ and a bismuth borate.", "electronic_dielectric_constant": 4.22, "static_dielectric_constant": 17.0, "mean_born_charges_e": {"Al": 3.1, "Hf": 4.94, "O": -2.45}}, "run_times": ["r²SCAN+rVV10 relaxation, perturbation theory with a field and Allen–Feldman sums in our DFT code (101 atoms): 936 s on 16 vCPUs (AMD EPYC)."]}